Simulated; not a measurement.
{"material": "amorphous Al₆₆Ta₂₅Ti₉ oxide", "family": "amorphous high-κ oxides", "design": {"base": "Al", "second": "Ti", "second_percent": 9, "third": "Ta", "third_percent": 25, "fourth": null, "fourth_percent": 0, "nitrogen": 0}, "nominal_atomic_percent": {"Al": 23.61, "O": 64.22, "Ta": 8.94, "Ti": 3.22}, "method": "One cell of this glass, which learned potentials quenched from the melt and DFT then relaxed. One cell's values scatter about the glass's. Springs kept the hot anions from pairing. So fast a quench leaves more disorder than a real glass has, and the composition may really crystallise or unmix. VASP then calculated the cells in r²SCAN+rVV10 at one k-point, without spin. A cell counts as relaxed if no force is over 0.15 eV/Å. A learned potential proposes how the ions follow a strain or a field, and directions in which it slides are pinned. That can leave one cell's modulus a fifth too high. The moduli are Voigt's averages, an upper bound. Neighbours are counted within 1.32 times the cation's usual distance to its three nearest anions, and their means are over the cations. The mean bond length averages each kind of bond's median. The formation energy is from the elements' crystals and molecules, whose runs had their own cutoff and k-meshes, with no correction. The electrons' responses are plain r²SCAN's. The spectrum is of independent electrons on a finer mesh, with the empty bands raised by HSE06's shift. Tauc's line is fitted where α is 30,000 to 200,000 per cm, and no gap is given where it ends well below the cells' lowest transitions. The index is at 633 nm, from ε∞ in a finite field, with that spectrum's dispersion.", "check_against_measurements": {"summary": "Against measurements on dense films and bulk glasses of oxides and oxynitrides, this method's mean error, and its root-mean-square error in a change, were: density 1% low and 5% (45 cases); Young's modulus 18% low and 21% (29 cases); index 1% high and 3% (34 cases); dielectric constant κ 3% low and 37% (76 cases); Tauc gap 13% low and 23% (31 cases, and 1 with no value). Over amorphous materials of all sorts, they were 1% high and 2% for 50 bond lengths, and 1% high and 13% for 53 coordination numbers. No formation energy or thermal conductivity was compared.", "properties": {"density": {"bar": "met", "least_change_taken_as_resolved": "12%"}, "Young's modulus": {"bar": "missed, with an error in a change of 21% (23% among films), against a bar of 11% and 64% for predicting no change", "least_change_taken_as_resolved": "26%"}, "refractive index": {"bar": "missed, with an error in a change of 4.1% among films, against a bar of 3.5% and 19% for predicting no change", "least_change_taken_as_resolved": "7%"}, "dielectric constant κ": {"bar": "missed, with an error in a change of 37% (45% among films), against a bar of 15% and 90% for predicting no change", "least_change_taken_as_resolved": "57%"}, "Tauc gap": {"bar": "missed, with an error in a change of 23%, against a bar of 9% and 39% for predicting no change", "least_change_taken_as_resolved": "26%"}, "mean bond length": {"bar": "missed, with an error in a change of 2.7% among films, against a bar of 2% and 22% for predicting no change", "least_change_taken_as_resolved": "4%"}, "mean coordination number": {"bar": "missed, with an error in a change of 13% (15% among films), against a bar of 10% and 69% for predicting no change", "least_change_taken_as_resolved": "17%"}}}, "atoms_in_the_cell": {"Al": 23, "O": 63, "Ta": 9, "Ti": 3}, "density_g_per_cm3": 4.936, "youngs_modulus_gpa": 143.727, "mean_coordination": 5.0, "mean_bond_length_angstrom": 1.872, "formation_energy_ev_per_atom": -3.178, "bulk_modulus_gpa": 119.669, "shear_modulus_gpa": 55.287, "failures": [], "structure_from_the_learned_potential": {"cubic_cell_side_angstrom": 10.472, "positions_angstrom": {"Al": [[5.184, 9.556, 4.657], [7.643, 10.164, 8.664], [1.057, 4.709, 10.018], [3.104, 1.387, 9.187], [8.449, 0.412, 0.952], [10.307, 1.07, 9.361], [4.862, 3.854, 7.971], [9.445, 7.967, 1.178], [4.086, 8.69, 6.719], [9.199, 9.471, 5.586], [0.161, 4.512, 2.69], [5.375, 1.194, 6.825], [2.091, 0.385, 6.993], [7.931, 5.459, 3.075], [5.797, 3.517, 4.91], [4.65, 2.048, 2.387], [8.74, 4.366, 5.627], [7.548, 8.323, 3.031], [7.514, 3.171, 1.608], [3.349, 4.746, 3.169], [5.503, 6.395, 4.969], [0.832, 2.538, 5.069], [7.342, 0.989, 3.897]], "O": [[9.709, 7.985, 6.938], [4.254, 2.75, 9.2], [7.321, 4.448, 4.582], [5.724, 2.558, 1.087], [8.36, 6.891, 2.033], [4.455, 7.862, 8.163], [2.528, 1.669, 0.38], [3.487, 8.442, 0.729], [7.93, 1.535, 2.29], [2.587, 8.276, 3.35], [10.316, 1.321, 0.7], [7.871, 5.837, 8.553], [4.464, 0.302, 9.726], [8.697, 10.335, 7.124], [9.544, 7.709, 9.931], [5.806, 2.259, 3.672], [9.467, 2.248, 8.312], [6.859, 1.505, 5.632], [6.62, 4.784, 1.894], [1.678, 3.802, 8.636], [0.368, 8.882, 4.895], [6.123, 6.205, 6.62], [6.535, 6.768, 3.572], [2.474, 9.258, 6.397], [7.111, 8.49, 8.534], [7.872, 3.546, 6.986], [4.631, 7.92, 5.16], [4.087, 6.036, 2.107], [1.536, 6.426, 5.767], [3.808, 5.188, 7.587], [5.127, 2.998, 6.472], [6.112, 8.288, 1.556], [4.61, 4.871, 4.48], [0.846, 3.833, 1.082], [1.001, 6.274, 8.335], [6.318, 3.831, 8.983], [1.739, 5.528, 2.932], [8.653, 9.378, 1.875], [5.36, 9.933, 6.393], [9.659, 2.868, 5.534], [1.268, 0.932, 5.566], [2.009, 6.019, 0.215], [9.794, 4.834, 9.528], [0.703, 2.957, 3.391], [1.416, 0.709, 8.617], [9.603, 5.573, 6.565], [6.738, 0.145, 0.122], [0.601, 7.827, 1.717], [3.765, 0.071, 4.423], [7.912, 2.673, 10.377], [8.898, 0.549, 4.767], [9.677, 5.531, 4.081], [5.666, 6.325, 10.134], [6.625, 9.798, 3.738], [3.607, 1.106, 7.426], [4.514, 0.325, 2.041], [8.563, 8.085, 4.613], [6.641, 1.144, 8.178], [1.484, 0.445, 2.844], [8.917, 4.15, 2.237], [3.255, 3.057, 2.637], [9.026, 10.401, 9.725], [1.857, 3.715, 5.861]], "Ta": [[8.287, 3.803, 8.84], [2.045, 9.778, 4.245], [9.626, 6.714, 8.408], [4.961, 9.65, 0.731], [10.309, 6.979, 5.289], [1.327, 1.999, 1.705], [2.017, 5.007, 7.189], [6.087, 6.966, 8.373], [2.316, 7.151, 1.639]], "Ti": [[5.892, 1.978, 9.854], [8.502, 1.627, 6.468], [5.795, 6.365, 1.478]]}}, "structure_relaxed_by_dft": {"cubic_cell_side_angstrom": 10.459, "positions_angstrom": {"Al": [[5.178, 9.546, 4.651], [7.628, 10.149, 8.667], [1.062, 4.706, 9.984], [3.095, 1.391, 9.175], [8.454, 0.416, 0.949], [10.295, 1.063, 9.351], [4.84, 3.855, 7.958], [9.442, 7.967, 1.187], [4.083, 8.677, 6.716], [9.191, 9.458, 5.586], [0.152, 4.504, 2.675], [5.361, 1.19, 6.812], [2.083, 0.379, 6.991], [7.913, 5.445, 3.062], [5.788, 3.5, 4.907], [4.635, 2.025, 2.384], [8.733, 4.375, 5.604], [7.535, 8.31, 3.022], [7.489, 3.164, 1.604], [3.328, 4.731, 3.186], [5.491, 6.384, 4.958], [0.836, 2.54, 5.062], [7.337, 0.989, 3.891]], "O": [[9.704, 7.983, 6.928], [4.242, 2.753, 9.184], [7.303, 4.432, 4.565], [5.705, 2.549, 1.084], [8.376, 6.879, 2.044], [4.454, 7.874, 8.176], [2.529, 1.671, 0.378], [3.497, 8.418, 0.73], [7.916, 1.53, 2.283], [2.606, 8.257, 3.352], [10.288, 1.322, 0.703], [7.85, 5.823, 8.563], [4.47, 0.331, 9.725], [8.662, 10.318, 7.113], [9.534, 7.705, 9.93], [5.799, 2.254, 3.657], [9.447, 2.231, 8.295], [6.849, 1.518, 5.618], [6.603, 4.782, 1.879], [1.695, 3.796, 8.606], [0.368, 8.881, 4.887], [6.13, 6.203, 6.6], [6.525, 6.752, 3.564], [2.474, 9.246, 6.38], [7.108, 8.47, 8.53], [7.856, 3.548, 6.967], [4.62, 7.908, 5.154], [4.07, 6.012, 2.123], [1.542, 6.439, 5.761], [3.827, 5.217, 7.578], [5.107, 2.991, 6.466], [6.125, 8.275, 1.572], [4.599, 4.86, 4.483], [0.837, 3.831, 1.065], [1.006, 6.266, 8.323], [6.298, 3.827, 8.965], [1.722, 5.516, 2.941], [8.646, 9.373, 1.88], [5.359, 9.916, 6.388], [9.653, 2.874, 5.535], [1.266, 0.936, 5.566], [2.017, 6.001, 0.211], [9.788, 4.829, 9.487], [0.695, 2.955, 3.385], [1.41, 0.708, 8.61], [9.576, 5.585, 6.56], [6.744, 0.131, 0.107], [0.608, 7.826, 1.724], [3.771, 0.095, 4.423], [7.892, 2.656, 10.36], [8.894, 0.557, 4.771], [9.647, 5.493, 4.093], [5.646, 6.321, 10.133], [6.625, 9.783, 3.742], [3.604, 1.089, 7.42], [4.527, 0.3, 2.036], [8.556, 8.071, 4.604], [6.632, 1.147, 8.165], [1.484, 0.443, 2.84], [8.898, 4.139, 2.22], [3.242, 3.044, 2.64], [9.024, 10.378, 9.711], [1.866, 3.725, 5.831]], "Ta": [[8.267, 3.794, 8.821], [2.054, 9.762, 4.247], [9.608, 6.71, 8.406], [4.976, 9.626, 0.712], [10.286, 6.973, 5.272], [1.325, 1.999, 1.705], [2.028, 5.02, 7.167], [6.077, 6.948, 8.361], [2.32, 7.135, 1.64]], "Ti": [[5.878, 1.975, 9.835], [8.494, 1.633, 6.464], [5.765, 6.361, 1.485]]}}, "run_times": ["melt and quench on the learned potential PET-MAD-S 1.6 (with VASP's single points, to correct its pressure), 6 runs (98 to 100 atoms): 6,281 to 8,844 s each on 4 vCPUs (AMD EPYC).", "r²SCAN+rVV10 relaxation in VASP, 6 runs (98 to 100 atoms): 314 to 5,880 s each on 16 vCPUs (AMD EPYC).", "r²SCAN response to a field in VASP, 4 runs (98 to 100 atoms): 1,144 to 1,499 s each on 16 vCPUs (AMD EPYC, Intel Xeon).", "r²SCAN+rVV10 force constants in VASP, 4 runs (98 to 100 atoms): 557 to 1,176 s each on 16 vCPUs (AMD EPYC, Intel Xeon).", "r²SCAN+rVV10 elastic constants in VASP, 6 runs (98 to 100 atoms): 742 to 1,636 s each on 16 vCPUs (AMD EPYC, Intel Xeon).", "HSE06 levels in VASP, 4 runs (98 to 100 atoms): 195 to 298 s each on 16 vCPUs (AMD EPYC).", "r²SCAN optical spectrum in VASP, 4 runs (98 to 100 atoms): 579 to 932 s each on 16 vCPUs (AMD EPYC, Intel Xeon)."]}